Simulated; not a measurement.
{"formula": "Li7NbO6", "space_group": "R3", "property": "point defect", "of": {"defect": "N on O's site", "site": ["O", "9b", 0.0486, 0.6771, 0.095]}, "method": {"name": "r²SCAN supercell at one k-point, searched from several starting structures in PBEsol, corrected for its size, and set against HSE06's band edges", "program": "VASP 6.6.1, with our DFT code for the band edges and the permittivity, and pydefect 0.10.1 for the correction", "known_error": "Twenty-four acceptors' levels were 0.26 eV from measured ones on average, and mostly too deep; formation energies were 0.5 eV off for Schottky and Frenkel pairs, nearly all in halides, and a like calculation of neutral oxygen vacancies was 0.8 eV off."}, "notes": ["Only the nearest neighbours are listed, so longer bonds may be left out.", "The remaining notes are on the crystal's structure and ground state.", "In a wide-gap oxide of Ti, V, Nb, Ta, Mo or W, the gap in r²SCAN is typically 0 to 15% below the measured edge of absorption, by our tests."], "caution": "Some of these results are doubtful; see the notes after them.", "structure": {"cell": {"a": 5.516, "c": 14.576}, "sites": [["Li", "3a", 0, 0, 0], ["Li", "9b", 0.0065, 0.3886, 0.4619], ["Li", "9b", 0.0151, 0.7278, 0.5645], ["Nb", "3a", 0, 0, 0.3477], ["O", "9b", 0.0486, 0.6771, 0.095], ["O", "9b", 0.0549, 0.3531, 0.932]], "relaxed_in": "r²SCAN", "starting_structure": "a calculated one from the Materials Project"}, "values": {"stable_charges": null, "transition_levels": null, "formation_energy_with_fermi_level_at_valence_band_top_eV": null, "formation_energy_with_fermi_level_in_mid_gap_eV": null}, "ground_state": {"method": "r²SCAN", "program": "our DFT code", "energy_above_hull_meV_per_atom": 39, "magnetic_order": "none"}, "notes_on_the_results": {"notes": ["The perfect crystal gains by a distortion that a defect or a carrier set off in another calculation, so it is probably unstable at 0 K, and these numbers are for the undistorted form.", "Charges from +3 to −1 were calculated, in a supercell of 84 atoms whose images lie 9.7 Å apart. There, at one mean-value k-point, away from Γ, VASP relaxed 22 defect structures with PBEsol, and then, with r²SCAN, the best at each charge that the defect held. A relaxation stops, often at its first step in the second functional, once it is predicted to gain under 4 meV more in the first or 8 meV in the second, and that gain is counted. One that runs out of steps may have up to 50 meV left. The size correction (after Kumagai and Oba) uses a static permittivity of 12.5 to 15.8 by axis. Of two sites it is on the one that is lowest at a charge of −1, by 0.07 eV in PBEsol. Its other charges were started only there, and on another site its levels may differ.", "The band edges are HSE06's, by our DFT code, 5.4 eV apart. Aligned by the mean electrostatic potential, HSE06's valence-band top lies 0.77 eV below r²SCAN's, and its conduction-band bottom 0.41 eV above r²SCAN's, whose gap is 4.19 eV with the supercell's settings. Unless it is said below, a deep level stays put while those edges move, so its depth changes by that edge's shift.", "The defect's levels aren't settled, since at a charge of +3, +2 and +1 the whole cell rearranged. Started from the same rearrangement, the perfect supercell gains nothing that matters in PBEsol, so the rearrangement is the defect's own, and reaches too far for this cell.", "The study goes on without counting those runs of the defect, so none of the numbers below is settled. That leaves no calculated state at a charge of +3, though one there may be stable. It may lie far lower, so any formation energy below may be far too high, and any charge beyond those that were calculated is a guess. As the Fermi level rises through the gap, the defect's charge goes from +2 to 0, then −1. (+2/0) lies 1.68 eV above the valence-band top and 3.68 eV below the conduction-band bottom. It takes more than one electron at once (negative U), and there the charge +1 lies 0.18 eV higher. (0/−1) lies 2.10 eV above the valence-band top and 3.26 eV below the conduction-band bottom. A missing state could only deepen the acceptor level.", "At a charge of −1, it has 1 Nb at 1.86 Å and 5 Li at 1.89 to 2.21 Å, where O had 5 Li at 1.86 to 2.37 Å and 1 Nb at 1.98 Å. At a charge of 0, with one unpaired electron and 68% of the atoms' spin on one N, it has 5 Li at 1.92 to 2.31 Å and 1 Nb at 2.05 Å, where O had 5 Li at 1.86 to 2.37 Å and 1 Nb at 1.98 Å. At a charge of +2, with one unpaired electron and 57% of the atoms' spin on one N, it has 1 O at 1.39 Å, 1 Li at 2.02 Å and 1 Nb at 2.07 Å, where O had 4 Li at 1.86 to 2.00 Å and 1 Nb at 1.98 Å (of which 3 Li are now 2.74 to 4.15 Å away), and lies 1.4 Å off the site, and 2 Li atoms have moved 0.8 to 0.9 Å off their sites.", "Formation energy, not settled: 1.77 eV with the Fermi level in mid-gap (−1.01 eV at the valence-band top and −0.91 eV at the conduction-band bottom), under the conditions of growth that favour the defect most, with chemical potentials, counted from the elements at 0 K, of −1.03 eV for N and −4.14 eV for O, in equilibrium with N₂ gas at 1000 K and 1 bar, solid Li₂O from the Materials Project, solid Li₈Nb₂O₉ from the Materials Project and solid LiNb₃N₄ from our own calculations. Where the energy is below zero, the defect would form until it had moved the Fermi level. These energies put the crystal 39 meV per atom above its competing phases of other formulas, so it is taken as level with them, which narrows the chemical potentials' range or fixes them.", "At a charge of 0 the defect can capture an electron from the conduction-band bottom, which frees 3.26 eV. Its luminescence isn't settled, since its levels aren't, so these numbers are only for information. The atoms then move, by 2.0 amu^½ Å in mass-weighted distance, and give 1.38 eV to phonons, so the emission peaks at 1.88 eV. Of that relaxation, 0.46 eV is the correction for the cell's size, mostly for the ions' polarisation beyond it. The motion and its forces are only those within the cell. By the forces that set off that motion, the phonons' mean energy is 68 meV, and so the Huang–Rhys factor is 20. That makes the band 0.72 eV wide at half its height in the cold, and 0.78 eV at 300 K. The two states' parabolas cross 0.64 eV up, which is the classical barrier to capture without light. Any error in HSE06's gap passes into these energies.", "At a charge of +2 and +1 at least one starting structure didn't settle, or rearranged the whole cell, and is left out.", "These further numbers aren't settled. States at a charge of +3, +2 and +1 aren't counted, since the whole cell rearranged. If they are counted, then by r²SCAN's own states, at +3, +2, +1, 0 and −1, (+3/+2) lies 0.47 eV above the valence-band top, (+2/+1) lies 1.85 eV above the valence-band top and (+1/0) lies 1.94 eV above the valence-band top."]}, "run_times": {"this_property": ["Our DFT code, r²SCAN single point (14 atoms, 4×4×4 k-mesh): 5 s on 4 vCPUs (Intel Xeon Platinum 8124M).", "Our DFT code, HSE06 single point with band energies (14 atoms, 50 k-points, bands at 4 k-points): 50 s on 16 vCPUs (Intel Xeon).", "Our DFT code, r²SCAN single point with band energies (14 atoms, 196 k-points, bands at 4 k-points): 6 s on 4 vCPUs (AMD EPYC 9R45).", "Our DFT code, r²SCAN DFPT Γ-point phonons, permittivity and Born charges with their ground state (14 atoms, 4×4×4 k-mesh, further k-points of its own for the field's response): 20 s on 16 vCPUs (AMD EPYC).", "pydefect, finite-size charge corrections, 29 runs: 1 to 3 s each on 4 vCPUs, summing to 67 s.", "Its runs, timed or not, include those on the perfect crystal, and any on an element, but not those behind its hull of competing phases."]}}